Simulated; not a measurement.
{"formula": "Ba2BiAlS5", "space_group": "Cmc2_1", "property": "dielectric response", "method": {"name": "r²SCAN perturbation theory for the field, and r²SCAN+rVV10 finite displacements for the vibrations, at 0 K", "program": "dft", "known_error": "In our tests of r²SCAN on salts of Pb or Bi, without spin–orbit coupling, the static permittivity was typically 17% from the measured one and up to 68% (12 crystals), and no electronic permittivity under 10 was compared with a measurement."}, "notes": ["r²SCAN can greatly overstate the polar distortion of a salt of Pb or Bi, and the frequencies and the static permittivity may then be well off.", "The indices and the reflectance, at normal incidence, hold well below the gap and above the vibrations, and the polarisability is by Clausius and Mossotti's relation. A single permittivity is a mean over directions, and the single index and the reflectance follow from the mean electronic permittivity. The principal indices are listed lowest first, and the birefringence is their spread.", "Tensors have x along a and y in the plane of a and b, and a Born tensor is that of the atom at its site's listed position, with a row for each direction of the field. An element's sites are numbered in the structure's order.", "The listed frequencies are harmonic, at Γ and transverse, with each degenerate set given once. Stability away from Γ wasn't calculated.", "The static permittivity is for a cell that keeps its shape, so it leaves out any part from a piezoelectric strain.", "The remaining notes are on the crystal's structure and ground state.", "Without spin–orbit coupling, the gap in r²SCAN+rVV10 of a compound of Pb, Bi or Po can be far wider than the real one, as it is in PbTe and Bi₂Te₃.", "With spin–orbit coupling a gap in r²SCAN+rVV10 is usually too narrow, so it needn't be nearer the real one than the gap without."], "caution": "The crystal's structure or ground state is in some doubt; see the notes after the results.", "structure": {"cell": {"a": 4.065, "b": 17.929, "c": 13.096}, "sites": [["Ba", "4a", 0, 0.1133, 0], ["Ba", "4a", 0, 0.1317, 0.3543], ["Bi", "4a", 0, 0.2027, 0.651], ["Al", "4a", 0, 0.4491, 0.2654], ["S", "4a", 0, 0.0264, 0.6791], ["S", "4a", 0, 0.2903, 0.0091], ["S", "4a", 0, 0.3255, 0.3072], ["S", "4a", 0, 0.346, 0.6748], ["S", "4a", 0, 0.4928, 0.9143]], "relaxed_in": "r²SCAN+rVV10", "starting_structure": "a calculated one from the Alexandria database"}, "values": {"static_permittivity": 18.8, "electronic_permittivity": 5.8, "ionic_permittivity": 13.0, "refractive_index": 2.41, "principal_refractive_indices": [2.308, 2.383, 2.528], "birefringence": 0.22, "reflectance_below_the_gap": 0.171, "electronic_polarisability_Å3_per_formula_unit": 35.1, "static_permittivity_tensor": [[27.4, 0, 0], [0, 15.2, 0], [0, 0, 13.7]], "electronic_permittivity_tensor": [[6.39, 0, 0], [0, 5.68, 0], [0, 0, 5.33]], "born_charges_e": [{"site": "Ba1", "mean": 2.76, "tensor": [[2.46, 0, 0], [0, 2.7, 0.35], [0, 0.57, 3.13]]}, {"site": "Ba2", "mean": 2.79, "tensor": [[2.67, 0, 0], [0, 2.86, -0.28], [0, 0.25, 2.85]]}, {"site": "Bi", "mean": 4.22, "tensor": [[5.84, 0, 0], [0, 3.76, -0.49], [0, -0.44, 3.04]]}, {"site": "Al", "mean": 2.42, "tensor": [[2.97, 0, 0], [0, 2.5, 0.18], [0, 0.58, 1.79]]}, {"site": "S1", "mean": -2.24, "tensor": [[-2.71, 0, 0], [0, -2.62, 0.05], [0, 0.01, -1.38]]}, {"site": "S2", "mean": -2.73, "tensor": [[-4.1, 0, 0], [0, -1.36, 0.19], [0, 0.07, -2.74]]}, {"site": "S3", "mean": -2.68, "tensor": [[-3.24, 0, 0], [0, -2.24, -0.29], [0, -0.42, -2.55]]}, {"site": "S4", "mean": -2.38, "tensor": [[-1.9, 0, 0], [0, -3.07, -0.25], [0, -0.06, -2.17]]}, {"site": "S5", "mean": -2.17, "tensor": [[-1.99, 0, 0], [0, -2.53, -0.05], [0, 0.14, -1.98]]}], "infrared_active_frequencies_cm-1": [39, 48, 49, 54, 69, 74, 75, 84, 88, 90, 91, 97, 108, 109, 116, 128, 128, 140, 169, 171, 176, 184, 184, 195, 201, 202, 215, 222, 222, 245, 245, 250, 271, 283, 284, 298, 302, 309, 404, 409, 469, 485], "permittivity_that_each_adds": [0.11, 0.03, 0.01, 2.02, 0.89, 0.16, 0.17, 0.3, 1.22, 0.06, 0.08, 0.0, 2.25, 0.01, 0.8, 0.09, 0.02, 1.15, 0.1, 0.17, 0.11, 0.06, 0.18, 0.4, 0.66, 0.26, 0.32, 0.05, 0.39, 0.01, 0.08, 0.01, 0.0, 0.12, 0.0, 0.02, 0.0, 0.4, 0.15, 0.01, 0.08, 0.02], "other_optical_frequencies_cm-1": [42, 65, 71, 107, 151, 185, 198, 221, 309], "highest_polar_longitudinal_frequency_cm-1": 488}, "ground_state": {"method": "r²SCAN+rVV10", "program": "dft", "energy_above_hull_meV_per_atom": 33, "magnetic_order": "none"}, "notes_on_the_results": {"notes": ["Of the 13.0 that the ions add to the mean permittivity, 2.25 comes from the vibration at 108 cm⁻¹ (kinetic energy 58% S, 21% Ba and 20% Al), 2.02 from that at 54 cm⁻¹ (66% Bi and 28% Ba) and 1.22 from that at 88 cm⁻¹ (40% S, 40% Ba and 12% Al). The lowest vibration that adds 0.1 or more is at 39 cm⁻¹ (52% Bi and 35% S), and adds 0.11. The polar vibrations' mean frequency, weighted by what each adds and taken over inverse squares, is 89 cm⁻¹.", "The lowest optical vibration's kinetic energy is 52% Bi and 35% S, and the highest one's 62% Al and 38% S.", "The remaining notes are on the crystal's structure and ground state.", "The crystal lies 33 meV per atom above another structure of this formula, one built by analogy with a form of Ba₂BiGaS₅, in space group Pnma."]}, "run_times": {"this_property": ["r²SCAN+rVV10 finite-difference Γ-point phonons with their ground state (18 atoms, 40 k-points): 4.3 min on 16 vCPUs (Intel Xeon).", "r²SCAN DFPT permittivity and Born charges with their ground state (18 atoms, 40 k-points, further k-points of its own for the field's response): 52 s on 16 vCPUs (Intel Xeon).", "Together these used 82 vCPU-minutes."]}}